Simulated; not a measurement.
{"formula": "Li2Pd3Ge", "space_group": "P-3m1", "property": "relaxed structure and formation energy", "method": {"name": "r²SCAN", "program": "dft", "known_error": "On alloys and other crystals with few anions or none in our tests, it missed measured formation enthalpies by 0.05 eV per atom and volumes by 1.5% on average. Its competing phases and elements may have used any of our builds. Put on one zero, their energies agreed within 0.13 meV per atom in nine of ten, but about one magnetic run in fifty ended in another state."}, "notes": ["A learned potential took the relaxation's first steps, and DFT finished it. No distortion of lower symmetry was looked for, except any that an order of spins or orbitals brings, so the crystal may be unstable against one.", "The hull is built from a list of measured and predicted phases of these elements, in the same method. Most of those were relaxed by a learned potential and then loosely by DFT, which in a few left the potential's cell as it was.", "In our tests the cohesive energies of 22 transition metals missed by 0.4 eV per atom on average, and a compound carries its elements' errors in proportion.", "The states at the Fermi level are averaged over about 0.1 eV.", "A label such as Pd1 counts that element's sites, in the structure's order.", "The formation energy is relative to bcc Li, fcc Pd (ferromagnetic in r²SCAN, unlike the real metal; the moments lower that metal by about 10 meV per Pd atom) and diamond Ge."], "caution": "Some of these results are doubtful; see the notes after them.", "structure": {"cell": {"a": 4.257, "c": 5.119}, "sites": [["Li", "2d", "1/3", "2/3", 0.1577], ["Pd", "1a", 0, 0, 0], ["Pd", "2d", "1/3", "2/3", 0.6587], ["Ge", "1b", 0, 0, 0.5]], "relaxed_in": "r²SCAN", "before_relaxation": {"source": "a guess, made by putting other elements into another crystal's structure, and relaxing or resizing it with learned potentials", "space_group": "P-3m1", "cell": {"a": 4.265, "c": 5.129}, "sites": [["Li", "2d", "1/3", "2/3", 0.1601], ["Pd", "1a", 0, 0, 0], ["Pd", "2d", "1/3", "2/3", 0.6549], ["Ge", "1b", 0, 0, 0.5]]}}, "values": {"formation_energy_eV_per_atom": -0.569, "energy_above_hull_meV_per_atom": 0, "cohesive_energy_eV_per_atom": 3.79, "band_gap_eV": 0.0, "states_at_fermi_level_per_eV_per_atom": 0.54, "unenhanced_sommerfeld_coefficient_mJ_per_K2_per_mol_of_atoms": 1.26, "density_g_per_cm3": 8.39, "volume_Å3_per_atom": 13.39, "magnetic_order": "none", "dimensions_of_bonding": 3, "is_polar": false, "nearest_neighbours_Å": {"Li–Pd": 2.55, "Pd–Ge": 2.56}, "neighbours": {"Li": "8 Pd at 2.55 to 2.63 Å, 3 Li at 2.94 Å and 3 Ge at 3.02 Å", "Pd1": "2 Ge at 2.56 Å, 6 Li at 2.59 Å and 6 Pd at 3.02 Å", "Pd2": "5 Li (1 at 2.55, 1 at 2.56 and 3 at 2.63 Å), 3 Ge at 2.59 Å and 6 Pd (3 at 2.95 and 3 at 3.02 Å)", "Ge": "8 Pd (2 at 2.56 and 6 at 2.59 Å) and 6 Li at 3.02 Å"}, "lowest_mixture_of_other_formulas": [{"formula": "Li3Pd4Ge", "space_group": "I4/mmm", "share_of_atoms": 0.667, "formation_energy_eV_per_atom": -0.545, "structure_is_from": "Alexandria"}, {"formula": "LiPd2Ge", "space_group": "Fm-3m", "share_of_atoms": 0.333, "formation_energy_eV_per_atom": -0.584, "structure_is_from": "the Materials Project"}], "energy_above_that_mixture_meV_per_atom": -11}, "notes_on_the_results": {"notes": ["Learned potentials relaxed some other structures of this formula and put them higher, and DFT didn't calculate them, so one may still be lower. The nearest is in space group Cmmm, and is estimated to lie about 50 meV per atom higher.", "The relaxed crystal is itself among the listed phases, one built by analogy with a form of Li₂Pd₃Pb.", "No lower state came from starting with parallel spins."]}, "run_times": {"relaxation_and_ground_state": ["The learned potential PET-MAD, first guess at the structure, which DFT may not use (6 atoms): 10 s on 4 vCPUs (AMD EPYC).", "r²SCAN single point, 5 runs (6 atoms): from 3 s (135 k-points, spin-polarised) to 8 s (1,152 k-points) on 4 vCPUs (AMD EPYC), summing to 27 s.", "r²SCAN relaxation (6 atoms, 486 k-points, 5 steps): 7 s on 4 vCPUs (AMD EPYC).", "r²SCAN single point with band energies (6 atoms, 648 k-points, bands at 330 k-points): 10 s on 4 vCPUs (AMD EPYC).", "Together these used 3.6 vCPU-minutes."]}}